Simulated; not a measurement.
{"formula": "VPd9Sb2", "space_group": "P4/mmm", "property": "altermagnetism and spin splitting", "method": {"name": "r²SCAN", "program": "dft", "known_error": "Its classing of a given order agreed with a second analysis for all 137 antiferromagnets in our tests, so it is as sure as the calculated order and structure."}, "notes": ["In the calculated order, spins are opposed in all of the V–V pairs at 3.98 Å and in none at 5.62 Å. The real crystal's pattern can be another.", "The values leave out spin–orbit coupling.", "The remaining notes are on the crystal's structure and ground state.", "r²SCAN can give a metal moments that are too large, or that the real one lacks, and can choose the wrong order."], "structure": {"cell": {"a": 3.977, "c": 11.907}, "sites": [["V", "1a", 0, 0, 0], ["Pd", "1c", 0.5, 0.5, 0], ["Pd", "2e", 0, 0.5, 0.5], ["Pd", "2h", 0.5, 0.5, 0.3309], ["Pd", "4i", 0, 0.5, 0.1586], ["Sb", "2g", 0, 0, 0.328]], "relaxed_in": "r²SCAN", "starting_structure": "a calculated one from the Alexandria database"}, "values": {"is_altermagnet": false, "largest_spin_moment_within_a_sphere_μB": 1.91}, "ground_state": {"method": "r²SCAN", "program": "dft", "energy_above_hull_meV_per_atom": 44, "magnetic_order": "antiferromagnetic"}, "notes_on_the_results": {"notes": ["It isn't an altermagnet, since a translation takes one spin's atoms to the other's, which makes the two spins' bands the same at every k-point. None of the orders that were searched is one."]}}